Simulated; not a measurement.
{"formula": "LaSc5Sb6", "space_group": "C2/m", "property": "plasma frequency and Fermi velocity", "method": {"name": "r²SCAN+rVV10", "program": "The DFT code and BoltzTraP2 26.3.1", "known_error": "In our tests on 28 metals, its plasma frequencies missed the measured ones by 13% in the median and were mostly too high, most of all in the magnets Fe and FeSn, at 1.7 and 2.6 times the measured."}, "notes": ["BoltzTraP2 interpolated the bands from 205 irreducible k-points. The sums over the Fermi surface are at 300 K, without spin–orbit coupling. The plasma frequency is Drude's, unscreened. All electrons are taken to have one mean free path λ, which isn't calculated. Correlations that make electrons heavier are left out."], "structure": {"cell": {"a": 7.322, "b": 12.689, "c": 7.338, "beta": 109.66}, "sites": [["La", "2a", 0, 0, 0], ["Sc", "2d", 0, 0.5, 0.5], ["Sc", "4g", 0, 0.3314, 0], ["Sc", "4h", 0, 0.1597, 0.5], ["Sb", "4i", 0.2654, 0, 0.7443], ["Sb", "8j", 0.2374, 0.3249, 0.7381]], "relaxed_in": "r²SCAN+rVV10", "starting_structure": "a calculated one from the Alexandria database"}, "values": {"plasma_frequency_eV": 2.41, "rms_fermi_velocity_1e5_m_per_s": 6.5, "resistivity_times_mean_free_path_1e-16_ohm_m2": 56.0, "lowest_plasma_frequency_eV": 2.35, "highest_plasma_frequency_eV": 2.46, "resistivity_times_mean_free_path_along_best_axis_1e-16_ohm_m2": 53.7, "resistivity_times_mean_free_path_along_worst_axis_1e-16_ohm_m2": 59.7}, "ground_state": {"method": "r²SCAN+rVV10", "program": "dft", "energy_above_hull_meV_per_atom": 34, "magnetic_order": "none"}, "notes_on_the_results": {"notes": ["The plasma frequency is 2.46 eV at 6° from the normal to the bc plane, 2.42 at 6° from c and 2.35 along b, with a root mean square of 2.41. On their own k-mesh, these sums have 0.14 states per eV and atom at the Fermi level.", "The resistivity times λ is 53.7 × 10⁻¹⁶ Ω m² at 15° from the normal to the bc plane, 55.1 at 15° from c and 59.7 along b, with a harmonic mean of 56.0."]}, "run_times": {"this_property": ["r²SCAN+rVV10 single point with band energies, 3 runs (12 atoms, 135 k-points): from 16 s (bands at 88 k-points) to 29 s (bands at 320 k-points) on 16 vCPUs (Intel Xeon), summing to 73 s.", "BoltzTraP2, band interpolation and Boltzmann transport, 2 runs (12 atoms, 6 bands): 4 s (205 irreducible k-points) and 5 s (88 irreducible k-points) on 4 vCPUs (Intel Xeon).", "Together these used 20 vCPU-minutes."]}}